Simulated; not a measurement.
{"formula": "Ni3FeSe4", "space_group": "P-43m", "property": "Raman spectrum", "method": {"name": "harmonic modes at Γ, from force constants by displacements in r²SCAN", "program": "The DFT code, with our own scripts for the modes and their symmetries", "known_error": "In our tests on 8 metals, half of 23 measured Raman lines were met within 2.1%, but three were 13 to 15% off."}, "notes": ["Only a few kinds of bond are examined in naming a mode's motion, so it may also stretch others.", "The lines' areas aren't calculated.", "Scattering by magnons is left out.", "The k-points can move a metal's low modes far: in our tests a denser mesh raised one by half in one metal, and made a large imaginary one real in another.", "The remaining notes are on the crystal's structure and ground state.", "Without a U, r²SCAN can turn an insulating sulfide or selenide with moments into a metal, as r²SCAN did GaV₄S₈ in our tests, though most such metals had no gap in HSE06 either.", "r²SCAN can give a metal moments that are too large, or that the real one lacks, and can choose the wrong order."], "caution": "Some of these results are doubtful; see the notes after them.", "values": {"lines_allowed_by_symmetry": 6, "strongest_line_cm-1": null, "strongest_line_percent_of_area": null, "strongest_line_efficiency_1e-9_per_cm_per_sr": null, "total_efficiency_1e-9_per_cm_per_sr": null, "lines": [{"frequency_cm-1": 124, "symmetry": "T2", "kinetic_energy_and_motion": "Se 75%, Ni 17%"}, {"frequency_cm-1": 182, "symmetry": "T2", "kinetic_energy_and_motion": "Ni 74%, Fe 25%"}, {"frequency_cm-1": 187, "symmetry": "A1", "kinetic_energy_and_motion": "Se 100%"}, {"frequency_cm-1": 192, "symmetry": "E", "kinetic_energy_and_motion": "Se 100%"}, {"frequency_cm-1": 241, "symmetry": "T2", "kinetic_energy_and_motion": "Ni 61%, Se 39%; stretches Ni–Se"}, {"frequency_cm-1": 292, "symmetry": "T2", "kinetic_energy_and_motion": "Fe 57%, Se 28%, Ni 16%; stretches Fe–Se"}], "optical_modes_by_where_symmetry_allows_them": {"Raman": "A1 + E", "Raman and infrared": "4T2", "neither Raman nor infrared": "2T1"}}, "structure": {"cell": {"a": 5.376}, "sites": [["Ni", "3c", 0, 0.5, 0.5], ["Fe", "1b", 0.5, 0.5, 0.5], ["Se", "4e", 0.2481, 0.2481, 0.2481]], "relaxed_in": "r²SCAN", "starting_structure": "a calculated one from the Open Quantum Materials Database"}, "ground_state": {"method": "r²SCAN", "program": "dft", "energy_above_hull_meV_per_atom": 37, "magnetic_order": "ferrimagnetic"}, "notes_on_the_results": {"notes": ["In r²SCAN the crystal has no gap, so any laser would be in resonance.", "Its harmonic spectrum, by frozen waves, has a mode of 136i cm⁻¹ at R, so the crystal may distort at 0 K, and all of this is for the undistorted structure. r²SCAN can invent an imaginary mode in a magnetic metal: in our test it gave a stable ferromagnet (hcp Co) a large one, in two programs."]}, "run_times": {"this_property": ["r²SCAN finite-difference Γ-point phonons with their ground state (8 atoms, 9×9×9 k-mesh, spin-polarised): 7.0 min on 16 vCPUs (Intel Xeon)."]}}